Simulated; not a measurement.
{"formula": "Cs3LaAc2S6", "space_group": "C2/m", "property": "effective masses", "method": {"name": "r²SCAN+rVV10 without spin–orbit coupling or phonons, as the bare bands' conductivity masses, averaged over each edge's carriers at 300 K", "program": "The DFT code and BoltzTraP2 26.3.1", "known_error": "In our tests against HSE06 with spin–orbit coupling, r²SCAN's mean masses were 8% off for the electrons of 12 semiconductors and 13% off for the holes of nine, which were mostly too light."}, "notes": ["A carrier's mass is the harmonic mean over directions.", "The distance to the next band is the least at one k-point, among the states within 0.1 eV of the edge.", "Spin–orbit coupling on its heavy atoms can change the masses markedly.", "Coordinates of k are in the reciprocal axes of the conventional cell.", "The remaining notes are on the crystal's structure and ground state.", "The gap in r²SCAN+rVV10 is typically 20 to 30% too narrow, by our tests."], "caution": "Some of these results are doubtful; see the notes after them.", "structure": {"cell": {"a": 7.63, "b": 13.215, "c": 8.443, "beta": 107.55}, "sites": [["Cs", "2a", 0, 0, 0], ["Cs", "4g", 0, 0.3326, 0], ["La", "2d", 0, 0.5, 0.5], ["Ac", "4h", 0, 0.1666, 0.5], ["S", "4i", 0.2386, 0, 0.6931], ["S", "8j", 0.2272, 0.3371, 0.6927]], "relaxed_in": "r²SCAN+rVV10", "starting_structure": "a calculated one from the Alexandria database"}, "values": {"electron_mass_mₑ": 0.56, "electron_masses_by_direction_mₑ": {"along b": 0.54, "at 7° from a": 0.55, "at 7° from the normal to the ab plane": 0.59}, "electron_density_of_states_mass_mₑ": 1.3, "effective_density_of_conduction_states_at_300_K_per_cm3": 3.7e+19, "conduction_bottom_at": "zone-boundary point k = (0, 1, 0)", "distance_to_the_next_conduction_band_eV": 0.35, "hole_mass_mₑ": 1.9, "hole_masses_by_direction_mₑ": {"at 9° from a": 1.7, "along b": 1.8, "at 9° from the normal to the ab plane": 2.3}, "hole_density_of_states_mass_mₑ": 6.5, "effective_density_of_valence_states_at_300_K_per_cm3": 4.2e+20, "valence_top_at": "near k = (0.24, 0.84, 0.26)", "distance_to_the_next_valence_band_eV": 0.0}, "ground_state": {"method": "r²SCAN+rVV10", "program": "dft", "energy_above_hull_meV_per_atom": 3, "magnetic_order": "none"}, "notes_on_the_results": {"notes": ["The valence band comes within 0.02 eV of its top at a point near k = (0.53, 0, −0.5) too.", "With spin–orbit coupling the valence top is at Γ, so the holes' masses may differ from these."]}, "run_times": {"this_property": ["r²SCAN+rVV10 single point with band energies, 6 runs (12 atoms, 3×3×3 k-mesh): from 17 s (bands at 52 k-points) to 62 s (bands at 320 k-points) on 16 vCPUs, summing to 4.0 min.", "r²SCAN+rVV10 single point with band energies (12 atoms, 3×3×3 k-mesh, bands at 1 k-point): 16 s on 4 vCPUs (AMD EPYC).", "BoltzTraP2, band interpolation and Boltzmann transport (12 atoms, 11 bands, 632 irreducible k-points): 38 s on 4 vCPUs (AMD EPYC).", "Together these used 67 vCPU-minutes."]}}